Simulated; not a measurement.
{"formula": "Na3Cd2CoO6", "space_group": "C2/m", "property": "refractive index and optical absorption", "method": {"name": "r²SCAN+U by independent particles, moved to HSE06's gap, without excitons, local fields, phonons or spin–orbit coupling", "program": "dft", "known_error": "We have no test on magnets, and in our tests on 54 other crystals with direct gaps over 1.2 eV, it missed the refractive index measured below the gap by 3% on average."}, "notes": ["HSE06 can hold up moments and open a false gap in a compound that is really a metal, as many with one d electron or a mixed valence are.", "The onsets share the error of HSE06's gap. In our tests on 44 magnetic insulators of 3d metals, HSE06 missed the measured gap, mostly an edge of absorption, by 0.7 eV on average, and was usually too wide.", "The remaining notes are on the crystal's structure and ground state.", "In our tests on oxides, the gap in r²SCAN with a U missed measured ones by 0.5 eV on average, and was about as often too wide as too narrow.", "r²SCAN+U can choose the wrong magnetic order, or give one to a crystal that really has none."], "caution": "Some of these results are doubtful; see the notes after them.", "structure": {"cell": {"a": 5.619, "b": 9.472, "c": 5.665, "beta": 110.58}, "sites": [["Na", "2a", 0, 0, 0], ["Na", "4g", 0, 0.3359, 0], ["Cd", "4h", 0, 0.1683, 0.5], ["Co", "2d", 0, 0.5, 0.5], ["O", "4i", 0.2813, 0, 0.6954], ["O", "8j", 0.2085, 0.357, 0.7124]], "relaxed_in": "r²SCAN+U (U = 2.3 eV on Co)", "starting_structure": "a calculated one from the Alexandria database"}, "values": {"refractive_index_at_long_wavelengths": 4.55, "electronic_permittivity": 20.7, "refractive_index_at_589_nm": 1.99, "refractive_index_at_589_nm_by_polarisation": {"along b": 1.05, "nearly perpendicular to the bc plane": 2.23, "at 8° from c": 2.46}, "birefringence_at_long_wavelengths": 4.151, "birefringence_at_589_nm": 1.416, "abbe_number": null, "onset_of_direct_absorption_at_1_per_μm_eV": 0.61, "onset_above_band_gap_eV": 0.06, "onset_of_direct_absorption_at_10_per_μm_eV": 0.62, "direct_absorption_at_589_nm_per_μm": 10, "efficiency_of_an_ideal_solar_cell_0.5_μm_thick_by_direct_absorption_percent": 16.3}, "ground_state": {"method": "r²SCAN+U", "program": "dft", "energy_above_hull_meV_per_atom": 66, "magnetic_order": "antiferromagnetic"}, "notes_on_the_results": {"notes": ["Every transition is moved up by 0.42 eV, which makes the least direct gap 0.61 eV, as in HSE06. The band gap in HSE06 is 0.55 eV, and without phonons nothing is absorbed between the two.", "The transition across r²SCAN+U's least direct gap is weak: its Kane energy 2|p|²/m is 0.10 eV, as a mean over polarisations. No transition at that point up to 3.0 eV higher has a mean Kane energy of 1 eV. But absorption is strong just above that gap, so the transition across the least direct gap doesn't describe the edge.", "The polarisations' onsets lie close together: their spread, from where one reaches 1 per μm to where all do, is 0.02 eV.", "Up to 8 eV, the mean ε₂, smoothed by 0.1 eV, has peaks of 49 at 0.7 eV, 4.4 at 3.6 eV, 5.3 at 4.6 eV and 3.7 at 5.6 eV.", "Light of 589 nm lies above the direct gap, so the index there is the real part of a complex one, which we haven't tested and which can change fast with the wavelength. The mean index rises by 0.2406 from 656 to 486 nm, for an Abbe number of 4.2, which doesn't count, since the crystal absorbs at or near those wavelengths.", "Sunlight (AM1.5G) offers 64.8 mA/cm² above the band gap of 0.55 eV, of which a film 500 nm thick on a mirror, with no reflection at its front, absorbs 61.9 by direct transitions. With only the radiative loss of a perfect absorber with that gap, a film's efficiency would be 16.3%. That is as uncertain as the absorption near the edge.", "The shift exceeds the gap that it corrects, so the strength of the absorption near the edge is uncertain. Where that absorption is strong, the index is uncertain too, even at long wavelengths. In a magnet one shift for all transitions is crude, and those within an ion's own shell, which colour many such crystals, are missing."]}, "run_times": {"this_property": ["HSE06 single point with band energies, 3 runs (24 atoms, 32 k-points, spin-polarised): from 3.2 min to 4.0 min (both of those: bands at 11 k-points) on 16 vCPUs (Intel Xeon), summing to 10 min.", "PBEsol+U single point, 6 runs (24 atoms, 12 k-points, spin-polarised): 14 to 18 s each on 4 vCPUs (Intel Xeon), summing to 93 s.", "PBEsol+U search for the lowest filling of the orbitals (24 atoms, 12 k-points, spin-polarised, light settings): 5.1 min on 4 vCPUs (Intel Xeon).", "r²SCAN+U single point with independent-particle optics (24 atoms, 360 k-points, 195 bands, k·p interpolation between the k-points, spin-polarised): 6.3 min on 16 vCPUs (Intel Xeon).", "r²SCAN+U single point with independent-particle optics (24 atoms, 360 k-points, 1 k-point for the optics, 38 empty bands, spin-polarised): 7.4 min on 16 vCPUs (Intel Xeon).", "Together these used 6.9 vCPU-hours."]}}